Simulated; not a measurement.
{"formula": "KCuZrS3", "space_group": "Cmcm", "property": "point defect", "of": {"defect": "Cu on K's site"}, "method": {"name": "r²SCAN supercell at one k-point, searched from several starting structures in PBEsol, corrected for its size, and set against HSE06's band edges", "program": "VASP 6.6.1, with our DFT code for the band edges and the permittivity, and pydefect 0.10.1 for the correction"}, "notes": ["Charges from +2 to −2 were calculated, in a supercell of 60 atoms whose images lie 9.8 Å apart. There, at one mean-value k-point, away from Γ, VASP relaxed 15 defect structures with PBEsol, and then, with r²SCAN, the best at each charge that the defect held. A relaxation stops, often at its first step in the second functional, once it is predicted to gain under 4 meV more in the first or 8 meV in the second, and that gain is counted. One that runs out of steps may have up to 50 meV left. The size correction (after Kumagai and Oba) uses a static permittivity of 7 to 56 by axis.", "Where Cu has a partly filled d or f shell, its levels are less sure, since r²SCAN misplaces such a shell.", "The remaining notes are on the crystal's structure and ground state.", "r²SCAN puts Cu's and Ag's filled d levels too high, so such a compound's gap is typically 0.6 to 1.1 eV too narrow, and can close."], "caution": "Some of these results are doubtful; see the notes after them.", "values": {"host_band_gap_eV": 1.49, "stable_charges": [0], "transition_levels": [], "formation_energy_with_fermi_level_at_valence_band_top_eV": {"0": 0.45}, "formation_energy_with_fermi_level_in_mid_gap_eV": 0.45, "growth_for_these_energies": {"favours_the_defect": "most", "chemical_potentials_from_elements_at_0_K_eV": {"Cu": 0.0, "K": -2.76}, "in_equilibrium_with": ["solid Cu₂ZrS₃ (structure by analogy)"]}, "opposite_growth": {"chemical_potentials_from_elements_at_0_K_eV": {"Cu": -0.54, "K": -1.95}, "in_equilibrium_with": ["solid K₂ZrS₃ (structure by analogy)"], "adds_to_formation_energy_eV": 1.36}}, "structure": {"cell": {"a": 3.753, "b": 14.108, "c": 9.807}, "sites": [["K", "4c", 0, 0.2557, 0.25], ["Cu", "4c", 0, 0.5342, 0.25], ["Zr", "4a", 0, 0, 0], ["S", "4c", 0, 0.9368, 0.25], ["S", "8f", 0, 0.379, 0.5544]], "relaxed_in": "r²SCAN", "starting_structure": "a calculated one from the Materials Project"}, "ground_state": {"method": "r²SCAN", "program": "our DFT code", "energy_above_hull_meV_per_atom": 0, "magnetic_order": "none"}, "notes_on_the_results": {"notes": ["Aligned by the mean electrostatic potential, HSE06's valence-band top lies 0.52 eV below r²SCAN's, and its conduction-band bottom 0.11 eV above r²SCAN's, whose gap is 0.86 eV with the supercell's settings. Unless it is said below, a deep level stays put while those edges move, so its depth changes by that edge's shift.", "The defect is neutral at every Fermi level, with no level in the gap.", "At a charge of 0, it has 3 S at 2.17 to 2.24 Å and 1 Cu at 2.50 Å, where K had 8 S at 3.17 to 3.46 Å, 2 Cu at 3.65 Å and 2 K at 3.75 Å (of which 2 K are now 4.15 Å away, 2 Cu are now 5.42 Å away and 5 S are now 3.96 to 5.13 Å away), and lies 2.1 Å off the site.", "At a charge of 0 it has moved so far that it is really an interstitial beside a vacancy. An electron that might trap itself beside it wasn't sought. Only the nearest neighbours are listed, so longer bonds may be left out."], "on_the_method": {"known_error": "This sort of defect wasn't checked systematically, but donors' levels deeper than 0.1 eV were 0.4 eV from measured ones on average, and anion vacancies' 0.6 eV; formation energies were 0.5 eV off for Schottky and Frenkel pairs, nearly all in halides, and a like calculation of neutral oxygen vacancies was 0.8 eV off."}}, "run_times": {"this_property": ["Our DFT code, r²SCAN single point (12 atoms, 48 k-points): 14 s on 4 vCPUs (Intel Xeon Platinum 8375C).", "Our DFT code, HSE06 single point with band energies (12 atoms, 81 k-points, bands at 2 k-points): 2.0 min on 16 vCPUs (Intel Xeon).", "Our DFT code, r²SCAN single point with band energies (12 atoms, 80 k-points, bands at 4 k-points): 18 s on 4 vCPUs (Intel Xeon).", "Our DFT code, r²SCAN DFPT Γ-point phonons, permittivity and Born charges with their ground state (12 atoms, 120 k-points, 675-point k-mesh for the density and further k-points of its own for the field's response): 2.8 min on 16 vCPUs (AMD EPYC).", "pydefect, finite-size charge corrections, 12 runs: 2 to 4 s each on 4 vCPUs (Intel Xeon), summing to 32 s.", "Its runs, timed or not, include those on the perfect crystal, and any on an element, but not those behind its hull of competing phases."]}}